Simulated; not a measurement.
{"material": "amorphous SiO₂/largely crystalline HfO₂ with an oxide layer of 75% Ge and 25% Ca", "family": "dipole layers between amorphous silica and largely crystalline hafnia", "design": {"dopant": "Ge", "codopant": "Ca", "share": 25}, "added_cations_1e14_per_cm2": {"Ca": 1.81, "Ge": 5.44}, "method": "Learned potentials made this structure. NEP89 quenched the two films, and PET-MAD relaxed them, and then, with every mass set to 25 u, melted the middle of the stack at 5000 K, held it at 3200 K for 4.5 ps, cooled it to 1400 K in 9 ps and then to 100 K, and relaxed it. r²SCAN at 500 eV (PAW, Γ point, dipole correction) then relaxed it for up to 12 steps, towards 0.12 eV/Å. Atoms tagged 0 stayed where the potentials put them, and those tagged 2 moved as one body. The undoped stacks' and crystalline oxides' values were calculated beforehand in the DFT code, with the same PAW files. A threshold shift is the vacuum step of a blank, which is the same stack with a layer of HfO₂, less this stack's.", "check_against_measurements": "This method missed its check: for six elements, differences between mean shifts were 0.32 V off, where 0.25 was allowed and predicting no change gives 0.44. That supports a large change's direction, and not its size. The other quantities are unchecked. No measured shift was compared for Ca. No measured shift was compared for Ge.", "limits": "There is no silicon channel, gate metal or fixed charge, and the layer was put at the interface by hand. The potentials have no explicit long-range electrostatics. PET-MAD's energies favour large dipoles more than r²SCAN's do, so it probably exaggerates differences between layers. The slab's free faces can set its gap. The melt's height is fixed by an assumed volume for each oxide, which the added thickness mostly repeats.", "note": "This is one small glass. Its step scatters from glass to glass by 0.6 to 1.2 V, depending on the layer, so only the mean of many is a prediction. A state's shares are as the DFT code divides it among the atoms, and another division would give other shares.", "zero_of_the_shifts": "The blank only adds HfO₂ to HfO₂, which should shift nothing, yet its vacuum step lies 0.26 ± 0.05 V from that of the stack with no layer, for an unknown cause. So the zero of these shifts is unsure by about that much, and those from the blank were mostly more negative than the measured ones. This layer's mean shift is negative from the blank and positive from the stack with no layer, so the calculation doesn't show which way it moves a threshold.", "threshold_shift_of_all_cells_V": {"mean": -0.26, "standard_error": 0.087, "cells": 128, "mean_from_the_stack_with_no_layer": 0.005}, "r2SCAN": {"vacuum_step_hafnia_less_silica_eV": -1.473, "slab_gap_eV": 4.061, "highest_filled_state_shares": {"O": 0.94, "Si": 0.04, "Hf": 0.0, "Ge": 0.0, "Ca": 0.01}, "lowest_empty_state_shares": {"O": 0.54, "Si": 0.03, "Hf": 0.26, "Ge": 0.16, "Ca": 0.02}, "threshold_shift_V": -0.352, "largest_force_left_eV_per_angstrom": 0.06, "dopants": {"Ca": {"effective_coordination_number": 4.37, "oxygen_bond_angstrom": 2.302, "share_of_its_oxygens_on_Si": 0.33, "share_of_its_oxygens_on_Hf": 0.44}, "Ge": {"effective_coordination_number": 3.96, "oxygen_bond_angstrom": 1.753, "share_of_its_oxygens_on_Si": 0.52, "share_of_its_oxygens_on_Hf": 0.33}}, "Si_O_Si_bridges": 41, "oxygens_on_one_Si": 14, "O_O_bonds": 0}, "structure_from_the_learned_potentials": {"cell_angstrom": [10.5, 10.5, 29.0], "elements": "O Si O O O O O O Si Si O O O Si O O O Si O O Si O O O Si Si O Si Si Si Si O O O O O O Si Si O Si O Si O O O O O Si Si O O O Si O O O Si O O Si O Si O O Si Si O O O O O Hf O O O Hf O O O O O O O O O Hf O Hf O O O O O O O Hf O O O O O Hf O Hf O O O Hf O Hf Hf Hf O O O Hf O Hf Hf O O O Hf Hf O Hf O Hf O O Hf O O O Hf O Hf Hf Hf O Hf O O O O Ge O O Ge O O Ge Ca Ge O O O Ge O O O O Ca Ge O", "tags": "1100001100011111010100011011000110001000100101011100010010010101011010002121112222112222121221221112211112122222121211112112212221221111121221111111111111111111111111", "positions_angstrom": [[2.83, 4.074, 10.91], [0.854, 1.141, 9.477], [7.84, 9.416, 5.809], [8.157, 5.403, 7.598], [1.144, 0.239, 6.055], [3.814, 4.537, 5.796], [4.21, 9.734, 9.862], [6.496, 0.844, 9.924], [5.002, 1.686, 6.331], [2.759, 5.348, 6.759], [5.724, 2.92, 5.585], [2.798, 2.102, 12.528], [1.738, 0.059, 10.327], [2.978, 9.708, 10.926], [10.235, 1.766, 15.506], [6.511, 5.546, 14.495], [7.448, 3.324, 9.106], [9.132, 5.783, 11.538], [1.737, 1.59, 8.177], [2.166, 8.298, 11.312], [8.158, 5.497, 5.97], [0.932, 2.723, 5.857], [3.029, 6.828, 6.177], [9.208, 4.902, 10.128], [6.93, 7.923, 11.803], [9.995, 9.21, 8.861], [7.596, 8.754, 13.038], [1.75, 3.113, 11.727], [6.322, 9.556, 6.375], [4.019, 7.942, 6.793], [8.679, 4.283, 8.648], [5.03, 5.526, 10.195], [8.755, 5.296, 13.054], [1.177, 5.092, 6.657], [6.14, 9.698, 7.993], [0.122, 8.522, 5.812], [1.895, 0.304, 14.205], [4.744, 5.787, 8.655], [5.435, 4.437, 6.04], [9.903, 0.354, 8.91], [8.069, 4.98, 14.522], [5.652, 0.36, 5.714], [0.051, 3.935, 6.435], [7.74, 1.625, 16.323], [9.838, 3.474, 7.83], [5.113, 2.934, 10.269], [8.956, 8.503, 7.848], [3.617, 10.192, 12.333], [3.225, 0.831, 13.423], [6.184, 2.29, 9.254], [4.578, 7.365, 8.229], [5.369, 8.294, 5.961], [9.338, 4.465, 5.481], [4.431, 4.194, 10.974], [8.583, 6.984, 5.57], [2.973, 9.179, 6.702], [9.85, 8.607, 10.318], [1.333, 9.26, 6.659], [5.412, 1.902, 7.876], [0.793, 2.353, 10.569], [9.041, 8.372, 6.226], [4.943, 4.376, 12.495], [1.845, 1.586, 6.558], [5.598, 7.251, 12.433], [5.596, 4.886, 7.602], [8.672, 1.9, 15.041], [5.826, 9.898, 9.574], [3.397, 1.702, 6.148], [7.948, 6.832, 11.206], [3.217, 5.222, 8.341], [0.969, 8.95, 8.216], [6.674, 5.241, 5.341], [6.414, 7.67, 23.233], [9.118, 9.202, 15.498], [10.37, 5.931, 23.606], [1.262, 5.963, 19.94], [7.756, 9.433, 17.402], [8.91, 0.498, 18.188], [2.312, 9.427, 23.653], [5.117, 9.419, 23.602], [2.631, 4.172, 21.829], [10.411, 4.183, 21.643], [4.066, 9.26, 19.928], [6.478, 2.285, 19.573], [2.313, 5.921, 23.647], [7.887, 0.673, 21.842], [6.413, 0.67, 23.229], [7.559, 9.424, 23.659], [0.105, 4.131, 19.482], [10.418, 0.674, 21.646], [6.414, 9.649, 18.965], [10.363, 2.434, 23.597], [2.636, 0.672, 21.838], [1.52, 7.539, 17.916], [5.168, 7.664, 21.644], [7.889, 7.677, 21.848], [2.793, 9.223, 18.164], [4.024, 4.32, 18.045], [2.346, 1.992, 16.362], [5.16, 4.169, 21.637], [2.307, 2.426, 23.648], [9.272, 3.991, 17.997], [5.055, 0.726, 19.432], [3.787, 9.565, 16.388], [2.766, 2.64, 18.178], [10.419, 7.688, 21.653], [3.177, 0.64, 18.57], [7.883, 4.178, 21.836], [3.751, 5.921, 22.12], [7.554, 2.423, 23.648], [9.001, 5.927, 22.132], [1.163, 4.176, 23.226], [2.699, 5.912, 18.538], [5.166, 0.666, 21.642], [1.2, 9.519, 19.49], [5.116, 5.915, 23.598], [5.539, 7.688, 19.443], [1.105, 2.231, 19.305], [0.079, 7.716, 19.535], [8.021, 5.748, 17.919], [5.112, 2.422, 23.595], [6.886, 7.527, 17.625], [4.115, 7.476, 17.986], [1.169, 7.677, 23.236], [1.164, 0.676, 23.231], [4.056, 5.948, 20.043], [3.752, 9.422, 22.125], [7.559, 5.92, 23.657], [8.996, 2.427, 22.123], [6.782, 4.165, 17.849], [10.369, 9.435, 23.617], [3.747, 2.423, 22.118], [3.994, 2.551, 19.972], [5.273, 1.381, 17.403], [9.255, 9.291, 20.093], [7.947, 2.442, 18.182], [1.523, 4.34, 18.01], [6.409, 4.171, 23.225], [10.348, 0.554, 19.597], [9.005, 9.427, 22.137], [2.637, 7.675, 21.841], [5.449, 4.183, 19.48], [9.204, 2.415, 20.004], [9.253, 6.009, 19.66], [9.499, 8.054, 17.677], [0.94, 3.963, 12.769], [8.889, 9.631, 13.774], [6.56, 8.849, 10.543], [4.489, 1.028, 14.463], [0.434, 8.258, 11.619], [0.091, 6.548, 11.861], [6.363, 9.71, 15.948], [0.11, 8.355, 16.272], [1.585, 5.8, 13.777], [1.219, 0.892, 15.683], [8.267, 3.373, 14.546], [3.843, 6.316, 14.39], [10.4, 9.272, 12.945], [5.169, 5.84, 13.399], [8.556, 5.672, 15.907], [0.793, 7.283, 15.19], [8.462, 0.817, 13.818], [1.016, 9.914, 16.727], [5.118, 7.642, 15.897], [4.965, 0.342, 16.029], [6.568, 5.944, 19.599]]}, "structure_after_r2SCAN": {"cell_angstrom": [10.5, 10.5, 29.0], "elements": "O Si O O O O O O Si Si O O O Si O O O Si O O Si O O O Si Si O Si Si Si Si O O O O O O Si Si O Si O Si O O O O O Si Si O O O Si O O O Si O O Si O Si O O Si Si O O O O O Hf O O O Hf O O O O O O O O O Hf O Hf O O O O O O O Hf O O O O O Hf O Hf O O O Hf O Hf Hf Hf O O O Hf O Hf Hf O O O Hf Hf O Hf O Hf O O Hf O O O Hf O Hf Hf Hf O Hf O O O O Ge O O Ge O O Ge Ca Ge O O O Ge O O O O Ca Ge O", "tags": "1100001100011111010100011011000110001000100101011100010010010101011010002121112222112222121221221112211112122222121211112112212221221111121221111111111111111111111111", "positions_angstrom": [[2.771, 4.122, 10.923], [0.832, 1.133, 9.451], [7.84, 9.416, 5.809], [8.157, 5.403, 7.598], [1.144, 0.239, 6.055], [3.814, 4.537, 5.796], [4.14, 9.735, 9.671], [6.463, 0.832, 9.936], [5.002, 1.686, 6.331], [2.759, 5.348, 6.759], [5.724, 2.92, 5.585], [2.82, 2.022, 12.337], [1.699, 0.045, 10.309], [2.961, 9.658, 10.784], [10.178, 1.529, 15.151], [6.507, 5.389, 14.406], [7.448, 3.324, 9.106], [9.114, 5.797, 11.408], [1.737, 1.59, 8.177], [2.16, 8.254, 11.199], [8.158, 5.497, 5.97], [0.932, 2.723, 5.857], [3.029, 6.828, 6.177], [9.27, 4.877, 10.065], [6.865, 7.804, 11.689], [9.995, 9.21, 8.861], [7.57, 8.55, 12.945], [1.72, 3.058, 11.666], [6.322, 9.556, 6.375], [4.019, 7.942, 6.793], [8.679, 4.283, 8.648], [5.006, 5.5, 10.193], [8.685, 5.292, 12.876], [1.177, 5.092, 6.657], [6.14, 9.698, 7.993], [0.122, 8.522, 5.812], [1.946, 0.114, 13.903], [4.744, 5.787, 8.655], [5.435, 4.437, 6.04], [9.903, 0.354, 8.91], [8.082, 4.876, 14.33], [5.652, 0.36, 5.714], [0.051, 3.935, 6.435], [7.669, 1.55, 15.984], [9.838, 3.474, 7.83], [5.026, 2.907, 10.165], [8.956, 8.503, 7.848], [3.725, 10.116, 12.131], [3.273, 0.743, 13.2], [6.182, 2.28, 9.245], [4.578, 7.365, 8.229], [5.369, 8.294, 5.961], [9.338, 4.465, 5.481], [4.38, 4.149, 10.913], [8.583, 6.984, 5.57], [2.973, 9.179, 6.702], [9.821, 8.592, 10.301], [1.333, 9.26, 6.659], [5.412, 1.902, 7.876], [0.756, 2.358, 10.506], [9.041, 8.372, 6.226], [4.963, 4.195, 12.417], [1.845, 1.586, 6.558], [5.583, 7.084, 12.365], [5.596, 4.886, 7.602], [8.621, 1.782, 14.719], [5.773, 9.901, 9.547], [3.397, 1.702, 6.148], [7.902, 6.788, 10.991], [3.217, 5.222, 8.341], [0.969, 8.95, 8.216], [6.674, 5.241, 5.341], [6.346, 7.441, 22.846], [9.068, 9.08, 15.286], [10.302, 5.702, 23.219], [1.22, 5.75, 19.532], [7.748, 9.211, 17.136], [8.852, 0.316, 17.826], [2.244, 9.198, 23.266], [5.049, 9.19, 23.215], [2.563, 3.943, 21.442], [10.343, 3.954, 21.256], [3.99, 9.033, 19.555], [6.416, 2.084, 19.252], [2.245, 5.693, 23.26], [7.819, 0.444, 21.455], [6.345, 0.441, 22.842], [7.491, 9.195, 23.272], [0.068, 3.901, 19.104], [10.35, 0.445, 21.259], [6.334, 9.452, 18.635], [10.295, 2.206, 23.21], [2.569, 0.443, 21.451], [1.449, 7.342, 17.494], [5.1, 7.435, 21.257], [7.821, 7.448, 21.461], [2.75, 9.028, 17.78], [3.977, 4.114, 17.649], [2.285, 1.812, 15.994], [5.092, 3.94, 21.249], [2.239, 2.197, 23.261], [9.217, 3.787, 17.657], [4.996, 0.519, 19.087], [3.8, 9.421, 16.048], [2.732, 2.431, 17.797], [10.351, 7.459, 21.266], [3.119, 0.43, 18.219], [7.815, 3.949, 21.449], [3.683, 5.692, 21.732], [7.486, 2.195, 23.261], [8.933, 5.698, 21.745], [1.095, 3.947, 22.839], [2.646, 5.7, 18.123], [5.098, 0.437, 21.254], [1.148, 9.291, 19.12], [5.048, 5.686, 23.211], [5.462, 7.473, 19.083], [1.056, 2.008, 18.915], [0.043, 7.503, 19.175], [7.967, 5.554, 17.645], [5.044, 2.193, 23.208], [6.828, 7.325, 17.318], [4.054, 7.277, 17.606], [1.101, 7.448, 22.849], [1.096, 0.447, 22.844], [3.982, 5.729, 19.648], [3.684, 9.194, 21.738], [7.491, 5.691, 23.27], [8.929, 2.198, 21.736], [6.732, 3.977, 17.52], [10.301, 9.206, 23.23], [3.679, 2.194, 21.731], [3.924, 2.353, 19.596], [5.219, 1.25, 17.107], [9.185, 9.073, 19.693], [7.877, 2.256, 17.855], [1.473, 4.116, 17.629], [6.341, 3.942, 22.837], [10.311, 0.342, 19.213], [8.937, 9.198, 21.75], [2.57, 7.446, 21.454], [5.378, 3.972, 19.109], [9.162, 2.191, 19.632], [9.197, 5.794, 19.346], [9.451, 7.826, 17.362], [0.894, 3.813, 12.762], [8.813, 9.543, 13.587], [6.421, 8.813, 10.529], [4.53, 0.972, 14.221], [0.443, 8.233, 11.565], [0.076, 6.524, 11.755], [6.385, 9.585, 15.674], [0.072, 8.167, 15.979], [1.629, 5.679, 13.559], [1.175, 0.692, 15.332], [8.311, 3.281, 14.245], [3.826, 6.138, 14.262], [10.374, 9.276, 12.838], [5.171, 5.654, 13.31], [8.62, 5.555, 15.686], [0.711, 7.19, 14.788], [8.325, 0.705, 13.517], [0.982, 9.738, 16.404], [5.135, 7.54, 15.591], [4.988, 0.204, 15.733], [6.495, 5.734, 19.273]]}, "run_times": ["melt and quench of 2 cells with the learned potential PET-MAD, 64 runs (166 atoms): 2,285 to 4,811 s each on 4 vCPUs (AMD EPYC, Intel Xeon).", "r²SCAN relaxation, 128 runs (166 atoms): 95 to 694 s each on 16 vCPUs (AMD EPYC, Intel Xeon).", "HSE06 single point, 4 runs (166 atoms): 393 to 558 s each on 16 vCPUs (AMD EPYC)."]}